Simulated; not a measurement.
{"formula": "Ti3InC", "space_group": "Cmcm", "property": "Bader charges", "method": {"name": "r²SCAN, with Bader's analysis of the density", "program": "our DFT code", "known_error": "In our tests on over 100 crystals, our DFT code's and VASP's mean charges of an element differed by 0.01 e in the median, and by about 0.3 e at most, in perchlorates, where our DFT code's match a calculation with all the electrons."}, "notes": ["Sites are numbered by element in the order of the structure's list, and are given only where an element's atoms differ by 0.05 e or more.", "A Bader charge is not an oxidation state: in a salt it's usually smaller, and in an alloy it also counts how the atoms share the space.", "Our own script averages the atoms' charges, and gives any maximum of the density on a bond between two like atoms of a non-metal or metalloid to those atoms.", "Electrons between the atoms, as in an electride, count as an atom's unless the density has a maximum there."], "structure": {"cell": {"a": 3.146, "b": 11.36, "c": 8.645}, "sites": [["Ti", "4c", 0, 0.0249, 0.25], ["Ti", "8f", 0, 0.3805, 0.0344], ["In", "4c", 0, 0.7459, 0.25], ["C", "4a", 0, 0, 0]], "relaxed_in": "r²SCAN", "starting_structure": "a calculated one from the Alexandria database"}, "values": {"mean_charges_e": {"Ti": 1.23, "In": -1.46, "C": -2.24}, "charges_of_unlike_sites_e": {"Ti1": 1.08, "Ti2": 1.31}, "mean_basin_volumes_Å3": {"Ti": 11.7, "In": 27.8, "C": 14.2}}, "ground_state": {"method": "r²SCAN", "program": "our DFT code", "energy_above_hull_meV_per_atom": 35, "magnetic_order": "none"}, "notes_on_the_results": {"notes": ["The remaining notes are on the crystal's structure and ground state.", "The crystal lies 35 meV per atom above another structure of this formula, one from the Materials Project in space group Pm-3m."]}, "run_times": {"this_property": ["Our DFT code, r²SCAN single point with Bader charges (10 atoms, 648 k-points): 60 s on 4 vCPUs (Intel Xeon)."]}}